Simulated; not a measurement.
{"formula": "YPt2Ge2", "space_group": "P4/nmm", "property": "phonon spectrum", "method": {"name": "harmonic phonons by finite displacements in r²SCAN", "program": "Our DFT code for the forces and phonopy 4.13 for the interpolation, with our own scripts for the force constants and sums", "known_error": "In our tests of r²SCAN, 11 of 136 crystals with a measured structure had an imaginary mode, and in 7 crystals whose lowest mode was at 20i to 73i cm⁻¹, VASP's lay within 9 cm⁻¹ of it."}, "notes": ["The force constants are from frozen waves at 7 distinct wavevectors, on a superlattice that is at least 12 Å across.", "The electrons are smeared by 0.15 eV, which weakens any anomaly that comes from the Fermi surface.", "The zone's boundary is listed only where a wave doubles the cell.", "In a metal an imaginary mode can depend on the functional: in our test on a compound without moments, one of about 70i cm⁻¹ in r²SCAN was a real 75 in PBEsol.", "The k-points can move a metal's low modes far: in our tests a denser mesh raised one by half in one metal, and made a large imaginary one real in another.", "The dispersion's lines are in the reciprocal axes of the conventional cell, and run from Γ up to the wave that doubles the primitive cell. A point with * is interpolated, which is least sure for the lowest branches, and can make a real mode imaginary.", "A negative frequency is an imaginary one.", "Wavevectors q are in the reciprocal axes of the conventional cell.", "The values leave out spin–orbit coupling."], "caution": "Some of these results are doubtful; see the notes after them.", "structure": {"origin_choice": 2, "cell": {"a": 4.289, "c": 10.019}, "sites": [["Y", "2c", 0.25, 0.25, 0.2496], ["Pt", "2a", 0.75, 0.25, 0], ["Pt", "2c", 0.25, 0.25, 0.6258], ["Ge", "2b", 0.75, 0.25, 0.5], ["Ge", "2c", 0.25, 0.25, 0.8674]], "relaxed_in": "r²SCAN", "starting_structure": "a calculated one from the Open Quantum Materials Database"}, "values": {"has_imaginary_modes": true, "most_imaginary_frequency_cm-1": -41, "most_imaginary_at": "q = (1/4, 1/4, 1/4)", "highest_frequency_cm-1": 259, "optical_frequencies_at_gamma_cm-1": [32, 32, 49, 49, 64, 66, 66, 99, 99, 105, 108, 108, 111, 112, 113, 163, 186, 186, 198, 198, 206, 206, 210, 243, 243, 252, 258], "frequencies_at_zone_boundary_cm-1": {"R": [-21, -21, 34, 34, 52, 52, 68, 68, 84, 84, 100, 100, 107, 107, 116, 116, 118, 118, 179, 179, 187, 187, 194, 194, 222, 222, 228, 228, 253, 253], "X": [-20, -20, 41, 41, 51, 51, 70, 70, 74, 74, 100, 100, 106, 106, 117, 117, 120, 120, 179, 179, 187, 187, 194, 194, 222, 222, 227, 227, 253, 253], "Z": [22, 22, 32, 32, 45, 45, 56, 64, 68, 68, 75, 94, 103, 103, 106, 106, 121, 125, 156, 187, 187, 198, 198, 206, 206, 211, 242, 242, 249, 259], "M": [47, 47, 48, 48, 67, 67, 70, 70, 102, 102, 105, 105, 108, 108, 124, 124, 126, 126, 173, 173, 173, 173, 182, 182, 208, 208, 237, 237, 255, 255], "A": [52, 52, 53, 53, 60, 60, 70, 70, 95, 95, 102, 102, 113, 113, 127, 127, 128, 128, 172, 172, 173, 173, 185, 185, 208, 208, 239, 239, 254, 254]}, "dispersion_cm-1": {"(ζ, 0, 0)": {"ζ = 0": [0, 0, 0, 32, 32, 49, 49, 64, 66, 66, 99, 99, 105, 109, 109, 111, 112, 113, 163, 186, 186, 198, 198, 206, 206, 210, 243, 243, 252, 258], "ζ = 1/4*": [14, 17, 23, 44, 46, 50, 59, 63, 75, 83, 102, 103, 104, 106, 107, 108, 111, 119, 171, 178, 186, 193, 194, 208, 210, 215, 236, 236, 252, 256], "ζ = 1/2": [-20, -20, 41, 41, 51, 51, 70, 70, 74, 74, 100, 100, 106, 106, 117, 117, 120, 120, 179, 179, 187, 187, 194, 194, 222, 222, 227, 227, 253, 253]}, "(ζ, ζ, 0)": {"ζ = 0": [0, 0, 0, 32, 32, 49, 49, 64, 66, 66, 99, 99, 105, 109, 109, 111, 112, 113, 163, 186, 186, 198, 198, 206, 206, 210, 243, 243, 252, 258], "ζ = 1/4*": [-41, 31, 37, 39, 57, 64, 76, 80, 81, 93, 101, 102, 103, 104, 105, 113, 116, 124, 168, 179, 182, 189, 191, 205, 208, 217, 229, 238, 253, 255], "ζ = 1/2": [47, 47, 48, 48, 67, 67, 70, 70, 102, 102, 105, 105, 108, 108, 124, 124, 126, 126, 173, 173, 173, 173, 182, 182, 208, 208, 237, 237, 255, 255]}, "(0, 0, ζ)": {"ζ = 0": [0, 0, 0, 32, 32, 49, 49, 64, 66, 66, 99, 99, 105, 109, 109, 111, 112, 113, 163, 186, 186, 198, 198, 206, 206, 210, 243, 243, 252, 258], "ζ = 1/4*": [14, 14, 33, 33, 33, 47, 47, 64, 67, 67, 93, 99, 101, 101, 108, 108, 118, 122, 160, 186, 186, 198, 198, 206, 206, 211, 242, 242, 250, 258], "ζ = 1/2": [22, 22, 32, 32, 45, 45, 56, 64, 68, 68, 75, 94, 103, 103, 106, 106, 121, 125, 156, 187, 187, 198, 198, 206, 206, 211, 242, 242, 249, 259]}}, "density_of_states": {"bin_width_cm-1": 20, "percent_of_modes": [2, 5, 10, 10, 7, 21, 4, 0, 6, 12, 8, 7, 7], "percent_imaginary": 2.5}, "mean_frequency_cm-1": null, "zero_point_energy_meV_per_atom": null, "vibrational_entropy_J_per_K_mol_atoms": null, "isochoric_heat_capacity_J_per_K_mol_atoms": null}, "ground_state": {"method": "r²SCAN", "program": "our DFT code", "energy_above_hull_meV_per_atom": 16, "magnetic_order": "none"}, "notes_on_the_results": {"notes": ["The imaginary modes weren't calculated again with more k-points, although too few can make one where the bands are steep.", "There are imaginary modes at 3 of the 7 wavevectors that were calculated. The lowest calculated mode is 41i cm⁻¹ at q = (1/4, 1/4, 1/4). It has 87% of its kinetic energy on Pt and 13% on Ge, and moves the atoms mostly perpendicular to c. Pt moves furthest. So the crystal, as calculated, would distort at 0 K, unless zero-point motion prevents it. Heat can make such a structure stable, which harmonic phonons can't show.", "The sums over the modes don't count as values, since they need every mode to be real. With every imaginary mode, which is 2.5% of all, taken as a real one of the same size, the sums over the zone give a mean frequency of 131 cm⁻¹, a zero-point energy of 24.4 meV per atom, and at 298 K an entropy of 41.7 and a heat capacity of 23.9 J/(K·mol of atoms). The lowest gap in the spectrum runs from 129 to 156 cm⁻¹.", "The remaining notes are on the crystal's structure and ground state.", "The crystal lies 16 meV per atom above another structure of this formula, one built by analogy with a form of LaPt₂Ge₂, in space group P2_1/c."]}, "run_times": {"this_property": ["Our DFT code, r²SCAN single point (10 atoms, 512 k-points): 27 s on 4 vCPUs (AMD EPYC).", "Our DFT code, r²SCAN single point, 40 runs: from 23 s (10 atoms, 512 k-points) to 3.1 min (40 atoms, 128 k-points) on 16 vCPUs (AMD EPYC), summing to 48 min.", "phonopy, phonon spectrum and thermal properties from given force constants (10 atoms): 1 s on 4 vCPUs (AMD EPYC).", "phonopy, phonon density of states from given force constants (10 atoms): 1 s on 4 vCPUs (AMD EPYC).", "phonopy, phonon dispersion from given force constants (10 atoms): 1 s on 4 vCPUs (AMD EPYC).", "Together these used 13 vCPU-hours."]}}